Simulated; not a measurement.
{"material": "amorphous SiO₂/largely crystalline HfO₂ with an oxide layer of 75% Sn and 25% W", "family": "dipole layers between amorphous silica and largely crystalline hafnia", "design": {"dopant": "Sn", "codopant": "W", "share": 25}, "added_cations_1e14_per_cm2": {"Sn": 5.44, "W": 1.81}, "method": "Learned potentials made this structure. NEP89 quenched the two films, and PET-MAD relaxed them, and then, with every mass set to 25 u, melted the middle of the stack at 5000 K, held it at 3200 K for 4.5 ps, cooled it to 1400 K in 9 ps and then to 100 K, and relaxed it. r²SCAN at 500 eV (PAW, Γ point, dipole correction) then relaxed it for up to 12 steps, towards 0.12 eV/Å. Atoms tagged 0 stayed where the potentials put them, and those tagged 2 moved as one body. The undoped stacks' and crystalline oxides' values were calculated beforehand in the DFT code, with the same PAW files. A threshold shift is the vacuum step of a blank, which is the same stack with a layer of HfO₂, less this stack's.", "check_against_measurements": "This method missed its check: for six elements, differences between mean shifts were 0.32 V off, where 0.25 was allowed and predicting no change gives 0.44. That supports a large change's direction, and not its size. The other quantities are unchecked. No measured shift was compared for Sn. No measured shift was compared for W.", "limits": "There is no silicon channel, gate metal or fixed charge, and the layer was put at the interface by hand. The potentials have no explicit long-range electrostatics. PET-MAD's energies favour large dipoles more than r²SCAN's do, so it probably exaggerates differences between layers. The slab's free faces can set its gap. The melt's height is fixed by an assumed volume for each oxide, which the added thickness mostly repeats.", "note": "This is one small glass. Its step scatters from glass to glass by 0.6 to 1.2 V, depending on the layer, so only the mean of many is a prediction. A state's shares are as the DFT code divides it among the atoms, and another division would give other shares.", "zero_of_the_shifts": "The blank only adds HfO₂ to HfO₂, which should shift nothing, yet its vacuum step lies 0.26 ± 0.05 V from that of the stack with no layer, for an unknown cause. So the zero of these shifts is unsure by about that much, and those from the blank were mostly more negative than the measured ones. This layer's mean shift is negative from the blank and positive from the stack with no layer, so the calculation doesn't show which way it moves a threshold.", "threshold_shift_of_all_cells_V": {"mean": -0.111, "standard_error": 0.076, "cells": 116, "mean_from_the_stack_with_no_layer": 0.153}, "r2SCAN": {"vacuum_step_hafnia_less_silica_eV": -0.979, "slab_gap_eV": 2.911, "highest_filled_state_shares": {"O": 0.95, "Si": 0.0, "Hf": 0.04, "Sn": 0.0, "W": 0.0}, "lowest_empty_state_shares": {"O": 0.56, "Si": 0.02, "Hf": 0.05, "Sn": 0.34, "W": 0.03}, "threshold_shift_V": 0.205, "largest_force_left_eV_per_angstrom": 0.094, "dopants": {"Sn": {"effective_coordination_number": 5.29, "oxygen_bond_angstrom": 2.041, "share_of_its_oxygens_on_Si": 0.21, "share_of_its_oxygens_on_Hf": 0.46}, "W": {"effective_coordination_number": 4.13, "oxygen_bond_angstrom": 1.807, "share_of_its_oxygens_on_Si": 0.0, "share_of_its_oxygens_on_Hf": 0.44}}, "Si_O_Si_bridges": 46, "oxygens_on_one_Si": 4, "O_O_bonds": 0}, "structure_from_the_learned_potentials": {"cell_angstrom": [10.5, 10.5, 30.0], "elements": "O O O O O O Si O O O O Si O Si O O O O O O Si Si O O O Si O O Si Si O O Si O O O Si Si O O O Si O Si O Si O O O O O Si Si Si O O Si Si O Si O Si O Si O O O Si O O O Si O O O Hf O O O Hf Hf Hf O O O Hf Hf O O O O O O O O O O O Hf O O Hf O Hf O Hf O O Hf Hf O O Hf O O Hf Hf Hf O O O O O Hf Hf Hf O O O O O O Hf O O O Hf Hf O O Hf Hf O O O O O Sn O O Sn O W O O O Sn O O W O O Sn O O O Sn O Sn O", "tags": "10001101011011010100010001101011110100110100101110011000110110110010001012112222121121221212222111111221211221212112211222212111121221121112221211111111111111111111111111", "positions_angstrom": [[10.271, 5.069, 12.483], [0.661, 9.747, 8.312], [6.392, 0.08, 6.047], [7.056, 6.276, 7.937], [0.564, 2.615, 12.029], [6.578, 4.365, 9.735], [3.548, 4.322, 8.559], [2.766, 0.162, 14.853], [1.014, 5.761, 5.689], [2.229, 8.934, 10.534], [6.278, 7.972, 13.135], [2.032, 4.522, 5.988], [3.273, 8.884, 12.936], [6.459, 9.366, 10.082], [0.21, 8.219, 6.194], [8.625, 2.046, 9.588], [8.786, 9.761, 7.036], [3.622, 5.345, 9.827], [6.623, 9.384, 8.461], [3.448, 2.837, 9.206], [7.683, 5.137, 8.868], [3.551, 9.447, 11.342], [4.848, 4.446, 7.589], [6.923, 8.059, 6.111], [3.56, 4.6, 5.336], [10.347, 5.955, 9.642], [4.892, 4.04, 11.739], [0.083, 6.417, 8.1], [1.603, 10.089, 9.564], [8.781, 2.547, 8.061], [7.206, 8.068, 10.69], [2.327, 4.47, 11.959], [2.486, 10.371, 13.292], [3.285, 0.482, 11.978], [0.452, 0.403, 5.933], [2.921, 7.667, 15.41], [10.4, 6.648, 6.49], [6.131, 1.59, 6.614], [0.527, 4.514, 10.037], [8.8, 7.308, 12.604], [1.228, 3.154, 5.539], [0.798, 4.144, 11.627], [7.602, 1.926, 7.173], [0.953, 1.858, 6.5], [0.275, 7.008, 10.816], [5.069, 4.354, 5.982], [8.747, 5.814, 9.865], [4.912, 9.19, 10.588], [7.233, 2.825, 11.704], [2.431, 1.623, 7.109], [10.278, 2.245, 7.554], [0.188, 1.069, 11.877], [7.933, 1.544, 10.973], [3.51, 1.493, 8.302], [5.62, 2.829, 5.662], [5.017, 1.381, 7.768], [7.272, 7.218, 12.101], [6.445, 4.213, 11.354], [8.871, 6.285, 6.004], [3.707, 5.134, 11.477], [0.712, 0.602, 10.424], [7.275, 6.494, 6.345], [6.939, 5.616, 12.003], [10.269, 6.706, 12.366], [2.263, 4.556, 7.6], [8.531, 4.134, 7.929], [6.926, 0.317, 10.651], [10.399, 9.663, 6.866], [6.222, 5.468, 5.59], [3.064, 0.186, 9.111], [0.742, 7.283, 13.503], [7.186, 9.444, 6.926], [0.62, 5.501, 16.896], [4.038, 10.197, 24.652], [3.913, 9.176, 20.726], [9.329, 7.849, 20.444], [9.274, 2.55, 22.65], [7.534, 7.756, 24.606], [7.54, 10.199, 24.654], [5.785, 3.798, 24.234], [5.79, 2.776, 20.487], [7.537, 1.139, 23.129], [0.671, 0.143, 17.098], [7.485, 1.403, 20.979], [4.036, 2.504, 24.601], [0.601, 0.12, 19.273], [4.04, 6.384, 23.128], [9.287, 0.02, 22.84], [1.74, 4.659, 14.914], [4.035, 4.947, 24.66], [0.526, 9.152, 20.669], [2.28, 2.544, 22.649], [0.54, 4.944, 24.664], [9.282, 7.798, 22.649], [5.789, 0.021, 22.837], [7.528, 6.616, 20.957], [5.723, 6.715, 19.107], [4.004, 6.675, 21.015], [2.316, 2.788, 20.533], [7.786, 3.853, 20.25], [0.569, 1.376, 21.002], [5.79, 9.049, 24.226], [5.783, 2.547, 22.646], [4.009, 5.37, 19.402], [7.535, 4.948, 24.664], [9.343, 2.592, 20.56], [2.246, 9.217, 18.702], [0.53, 2.502, 24.605], [9.284, 3.798, 24.239], [5.759, 8.088, 20.55], [5.789, 5.268, 22.844], [4.107, 1.426, 20.973], [7.537, 6.387, 23.134], [5.719, 9.432, 19.026], [4.068, 3.928, 20.885], [2.291, 9.046, 24.227], [0.541, 6.381, 23.132], [7.423, 0.104, 19.208], [2.335, 1.272, 19.168], [2.296, 7.793, 22.642], [7.53, 2.505, 24.607], [4.044, 7.754, 24.6], [9.288, 5.271, 22.852], [2.24, 7.969, 20.5], [4.037, 1.135, 23.127], [0.669, 5.28, 19.02], [2.449, 4.112, 19.0], [7.64, 9.117, 20.597], [0.413, 3.888, 20.555], [0.546, 7.752, 24.599], [5.342, 8.334, 15.63], [2.289, 5.266, 22.842], [9.288, 9.05, 24.232], [9.265, 6.265, 19.029], [0.528, 6.616, 20.944], [0.538, 10.193, 24.657], [7.349, 5.495, 19.162], [9.538, 9.544, 16.702], [5.767, 1.42, 18.989], [2.285, 0.018, 22.838], [0.536, 1.134, 23.131], [2.286, 3.797, 24.234], [0.179, 3.444, 17.968], [5.79, 7.796, 22.642], [8.542, 9.24, 15.008], [3.901, 0.005, 17.179], [3.975, 6.478, 12.318], [2.294, 9.32, 16.627], [5.642, 0.751, 14.774], [5.675, 4.178, 18.945], [4.151, 1.466, 15.836], [10.378, 2.692, 15.358], [1.016, 3.542, 16.299], [0.56, 8.227, 16.254], [7.612, 10.345, 17.152], [0.91, 0.134, 13.019], [6.688, 9.703, 15.404], [2.273, 6.593, 19.034], [9.288, 1.166, 19.114], [5.489, 4.874, 16.366], [7.088, 5.37, 17.033], [5.286, 5.587, 14.753], [1.237, 6.554, 15.268], [9.44, 9.074, 18.669], [4.101, 5.515, 17.223], [5.321, 3.099, 16.149], [4.549, 7.414, 14.018], [2.57, 2.536, 16.394], [4.064, 0.129, 19.279], [9.083, 0.932, 11.945]]}, "structure_after_r2SCAN": {"cell_angstrom": [10.5, 10.5, 30.0], "elements": "O O O O O O Si O O O O Si O Si O O O O O O Si Si O O O Si O O Si Si O O Si O O O Si Si O O O Si O Si O Si O O O O O Si Si Si O O Si Si O Si O Si O Si O O O Si O O O Si O O O Hf O O O Hf Hf Hf O O O Hf Hf O O O O O O O O O O O Hf O O Hf O Hf O Hf O O Hf Hf O O Hf O O Hf Hf Hf O O O O O Hf Hf Hf O O O O O O Hf O O O Hf Hf O O Hf Hf O O O O O Sn O O Sn O W O O O Sn O O W O O Sn O O O Sn O Sn O", "tags": "10001101011011010100010001101011110100110100101110011000110110110010001012112222121121221212222111111221211221212112211222212111121221121112221211111111111111111111111111", "positions_angstrom": [[10.325, 5.048, 12.454], [0.661, 9.747, 8.312], [6.392, 0.08, 6.047], [7.056, 6.276, 7.937], [0.583, 2.582, 11.991], [6.581, 4.355, 9.727], [3.548, 4.322, 8.559], [2.862, 0.098, 14.747], [1.014, 5.761, 5.689], [2.262, 8.876, 10.464], [6.357, 8.002, 13.054], [2.032, 4.522, 5.988], [3.327, 8.844, 12.855], [6.497, 9.357, 10.073], [0.21, 8.219, 6.194], [8.636, 2.032, 9.586], [8.786, 9.761, 7.036], [3.647, 5.35, 9.816], [6.623, 9.384, 8.461], [3.448, 2.837, 9.206], [7.683, 5.137, 8.868], [3.582, 9.401, 11.266], [4.848, 4.446, 7.589], [6.923, 8.059, 6.111], [3.56, 4.6, 5.336], [10.356, 5.92, 9.62], [4.924, 4.02, 11.735], [0.083, 6.417, 8.1], [1.616, 10.061, 9.55], [8.781, 2.547, 8.061], [7.293, 8.07, 10.641], [2.364, 4.419, 11.911], [2.53, 10.318, 13.201], [3.304, 0.44, 11.886], [0.452, 0.403, 5.933], [3.05, 7.616, 15.312], [10.4, 6.648, 6.49], [6.131, 1.59, 6.614], [0.539, 4.48, 10.007], [8.865, 7.274, 12.572], [1.228, 3.154, 5.539], [0.831, 4.105, 11.59], [7.602, 1.926, 7.173], [0.953, 1.858, 6.5], [0.311, 6.983, 10.766], [5.069, 4.354, 5.982], [8.759, 5.79, 9.868], [4.954, 9.128, 10.543], [7.271, 2.824, 11.703], [2.431, 1.623, 7.109], [10.278, 2.245, 7.554], [0.204, 1.036, 11.867], [7.951, 1.531, 10.973], [3.51, 1.493, 8.302], [5.62, 2.829, 5.662], [5.017, 1.381, 7.768], [7.351, 7.211, 12.04], [6.473, 4.203, 11.344], [8.871, 6.285, 6.004], [3.736, 5.104, 11.454], [0.719, 0.549, 10.424], [7.275, 6.494, 6.345], [6.969, 5.62, 11.965], [10.332, 6.682, 12.313], [2.263, 4.556, 7.6], [8.531, 4.134, 7.929], [6.933, 0.307, 10.662], [10.399, 9.663, 6.866], [6.222, 5.468, 5.59], [3.064, 0.186, 9.111], [0.843, 7.271, 13.402], [7.186, 9.444, 6.926], [0.714, 5.424, 16.692], [4.175, 10.056, 24.413], [4.041, 9.041, 20.502], [9.464, 7.729, 20.208], [9.411, 2.409, 22.412], [7.671, 7.615, 24.368], [7.677, 10.058, 24.416], [5.922, 3.656, 23.996], [5.942, 2.659, 20.243], [7.674, 0.998, 22.891], [0.806, 0.102, 16.896], [7.622, 1.268, 20.737], [4.172, 2.363, 24.363], [0.718, 0.003, 19.071], [4.177, 6.243, 22.89], [9.424, -0.121, 22.602], [1.954, 4.665, 14.756], [4.172, 4.806, 24.421], [0.653, 9.017, 20.452], [2.417, 2.402, 22.41], [0.677, 4.802, 24.425], [9.419, 7.656, 22.41], [5.926, -0.12, 22.598], [7.66, 6.488, 20.722], [5.871, 6.595, 18.874], [4.142, 6.538, 20.774], [2.444, 2.67, 20.303], [7.908, 3.732, 20.037], [0.684, 1.247, 20.77], [5.927, 8.908, 23.988], [5.92, 2.406, 22.408], [4.147, 5.246, 19.163], [7.672, 4.807, 24.425], [9.465, 2.468, 20.335], [2.36, 9.107, 18.49], [0.667, 2.36, 24.366], [9.421, 3.657, 24.0], [5.898, 7.954, 20.322], [5.926, 5.127, 22.606], [4.255, 1.296, 20.743], [7.674, 6.246, 22.896], [5.85, 9.327, 18.83], [4.217, 3.789, 20.628], [2.428, 8.905, 23.988], [0.678, 6.24, 22.893], [7.559, -0.02, 18.983], [2.465, 1.146, 18.969], [2.433, 7.652, 22.404], [7.667, 2.364, 24.368], [4.181, 7.613, 24.361], [9.425, 5.13, 22.613], [2.375, 7.837, 20.273], [4.174, 0.994, 22.888], [0.804, 5.174, 18.799], [2.576, 3.998, 18.775], [7.785, 8.983, 20.358], [0.534, 3.75, 20.299], [0.682, 7.611, 24.36], [5.489, 8.265, 15.537], [2.426, 5.124, 22.603], [9.425, 8.909, 23.993], [9.398, 6.155, 18.8], [0.671, 6.476, 20.697], [0.675, 10.052, 24.419], [7.494, 5.378, 18.94], [9.665, 9.524, 16.479], [5.908, 1.315, 18.748], [2.422, -0.124, 22.599], [0.673, 0.992, 22.893], [2.423, 3.656, 23.996], [0.326, 3.351, 17.699], [5.927, 7.655, 22.404], [8.703, 9.255, 14.751], [4.04, -0.059, 17.008], [4.004, 6.452, 12.286], [2.411, 9.287, 16.457], [5.734, 0.618, 14.53], [5.825, 4.062, 18.684], [4.321, 1.377, 15.656], [10.583, 2.664, 15.067], [1.194, 3.484, 16.063], [0.672, 8.184, 16.083], [7.719, 10.249, 16.922], [0.948, 0.098, 12.992], [6.831, 9.605, 15.156], [2.42, 6.478, 18.793], [9.423, 1.069, 18.865], [5.666, 4.768, 16.174], [7.27, 5.277, 16.816], [5.458, 5.534, 14.583], [1.364, 6.523, 15.14], [9.566, 8.989, 18.437], [4.252, 5.393, 17.003], [5.527, 2.99, 15.914], [4.651, 7.37, 13.948], [2.761, 2.488, 16.152], [4.208, 0.017, 19.086], [9.097, 0.907, 11.942]]}, "run_times": ["melt and quench of 2 cells with the learned potential PET-MAD, 64 runs (170 atoms): 2,104 to 5,144 s each on 4 vCPUs (AMD EPYC, Intel Xeon).", "r²SCAN relaxation, 128 runs (170 atoms): 124 to 938 s each on 16 vCPUs (AMD EPYC, Intel Xeon).", "HSE06 single point, 3 runs (170 atoms): 432 to 1,078 s each on 16 vCPUs (AMD EPYC, Intel Xeon)."]}